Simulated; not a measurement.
{"formula": "Cs4PbBr6", "space_group": "R-3c", "property": "the electronic and static permittivities, Born charges and optical vibrations at Γ", "method": {"name": "the dielectric response, starting from the crystal as relaxed in r²SCAN+D3", "program": "our DFT code", "run_in": "r²SCAN+D3", "as_run": ["Our DFT code calculated the response to a field and the vibrations at Γ by perturbation theory in r²SCAN+D3, for the relaxed crystal."], "by_quantity": ["birefringence: r²SCAN+D3, of the electrons alone, at long wavelengths; in size", "refractive index: r²SCAN+D3, of the electrons alone, at long wavelengths"], "in_general": "Perturbation theory gives the electronic permittivity and, except in most magnets, the Born charges. Where it can't take the ground state's functional, another stands in. Harmonic vibrations give the ions' part. Against measurements, r²SCAN's electronic permittivity was typically 5% off (HSE06's 2%), at worst 31% high or 66% low, and the top frequency 3%. Across 120 crystals, r²SCAN's static permittivity was typically 4% off below 20, and 21% above. Our DFT code gives the electrons' response and force constants. A repeat uses VASP. Our own scripts take slopes where runs give only forces or Berry phases, impose symmetry and sum rules, find the modes, and apply Gonze and Lee's formulas."}, "notes": ["Our DFT code calculated the response to a field and the vibrations at Γ by perturbation theory in r²SCAN+D3, for the relaxed crystal."], "structure": {"cell": {"a": 13.683, "c": 17.308}, "sites": [["Cs", "6a", 0, 0, 0.25], ["Cs", "18e", 0.3763, 0, 0.25], ["Pb", "6b", 0, 0, 0], ["Br", "36f", 0.0293, 0.1939, 0.3982]], "relaxed_in": "r²SCAN+D3", "starting_structure": "a measured one from the Crystallography Open Database"}, "values": {"electronic_permittivity": 2.98, "static_permittivity": 7.3, "refractive_index": 1.725, "birefringence": 0.011, "lowest_optical_vibration_at_Γ_in_cm⁻¹": 20, "highest_vibration_at_Γ_without_the_longitudinal_shift_in_cm⁻¹": 125, "highest_vibration_at_Γ_with_the_longitudinal_shift_in_cm⁻¹": 129}, "notes_on_the_results": {"notes": ["Electronic permittivity ε∞, with the ions held: 2.96 in the plane of a and b and 3.00 along c, with a mean of 2.98. Well below the gap and above the vibrations, the mean gives a refractive index of 1.725, and the birefringence is 0.011, with the higher index for a field along c.", "Born charges in e, as means over directions: Cs1 +1.22 (principal values +0.96, +0.96 and +1.74), Cs2 +1.28 (principal values +1.08, +1.23 and +1.54), Pb +3.03, Br −1.35 (principal values −2.09, −1.00 and −0.96).", "Static permittivity, with the ions free and the cell held: 7.26 in the plane of a and b and 7.48 along c, with a mean of 7.33. Of the 4.35 that the ions add to the mean, 1.11 comes from the vibration at 87 cm⁻¹ (kinetic energy 57% Br, 25% Pb and 18% Cs), 1.07 from that at 90 cm⁻¹ (49% Br and 42% Pb) and 0.91 from that at 70 cm⁻¹ (57% Br and 35% Cs). The lowest vibration that adds 0.1 or more is at 49 cm⁻¹ (58% Cs, 23% Br and 19% Pb), and adds 0.20. The polar vibrations' mean frequency, weighted by what each adds and taken over inverse squares, is 70 cm⁻¹.", "Optical vibrations at Γ, without the longitudinal shift, run from 20 to 125 cm⁻¹, and number 63. The lowest one's kinetic energy is 66% Cs and 34% Br, and the highest one's 100% Br. With the field that a long polar wave brings, the highest frequency in any direction is 129 cm⁻¹, and that vibration's kinetic energy is 60% Br, 23% Pb and 17% Cs."]}, "run_times": {"this_calculation": ["Our DFT code, r²SCAN+D3 DFPT Γ-point phonons, permittivity and Born charges with their ground state (22 atoms, 3×3×3 k-mesh, 3×3×3 k-mesh for the density and further k-points of its own for the field's response): 72 s on 16 vCPUs (AMD EPYC)."]}}